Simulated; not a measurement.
{"formula": "Y4SnTe4", "space_group": "C2/m", "property": "band gap", "method": {"name": "HSE06, without phonons or spin–orbit coupling, but for the values that name the coupling", "program": "dft", "known_error": "In our tests HSE06 closed several narrow gaps, of up to 0.3 eV, and an optical one of 0.75 eV. A zero can also be false where the real crystal has a lower symmetry."}, "notes": ["The calculation keeps the crystal's symmetry, so it could miss a gap that needs orbitals or charges to order, or atoms to pair."], "structure": {"cell": {"a": 14.519, "b": 4.357, "c": 10.672, "beta": 119.86}, "sites": [["Y", "4i", 0.1971, 0, 0.3004], ["Y", "4i", 0.4053, 0, 0.1009], ["Sn", "2a", 0, 0, 0], ["Te", "4i", 0.1977, 0, 0.7987], ["Te", "4i", 0.3981, 0, 0.5966]], "relaxed_in": "r²SCAN+rVV10", "starting_structure": "a guess, made by putting other elements into another crystal's structure, and relaxing or resizing it with learned potentials"}, "values": {"band_gap_eV": 0.0, "band_gap_with_spin_orbit_eV": 0.0}, "ground_state": {"method": "r²SCAN+rVV10", "program": "dft", "energy_above_hull_meV_per_atom": 8, "band_gap_eV": 0.0, "band_gap_with_spin_orbit_eV": 0.0, "magnetic_order": "none"}, "notes_on_the_results": {"notes": ["The valence and conduction bands overlap, by at least 0.20 eV.", "When HSE06 is made self-consistent with spin–orbit coupling, any gap is still under 0.05 eV."]}, "run_times": {"this_property": ["HSE06 single point with band energies (9 atoms, 54 k-points, bands at 5 k-points): 3.1 min on 16 vCPUs (AMD EPYC).", "HSE06+SOC single point with band energies (9 atoms, 54 k-points, bands at 1 k-point): 15 min on 32 vCPUs (AMD EPYC).", "Together these used 8.7 vCPU-hours."]}}